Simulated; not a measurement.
{"material": "bilayer ZrTeSe₄", "family": "van der Waals bilayers", "design": {"layer": "ZrTeSe4"}, "joint": "bilayer ZrTeSe₄", "method": "Two layers in vacuum, at 0 K, with their atoms and lattice relaxed in r²SCAN+rVV10 (PAW, 500 eV, and 700 eV for the lattice). They are also pressed up to 1.2 Å closer and relaxed again, and the lower minimum is kept. Stiffnesses are those between the layers' centres of mass, with each plane of atoms free to move as a whole, and that for shear is the mean of two directions. The parted layers keep the joint's lattice. Where a crystal has two unlike gaps that alternate, only one is calculated. Band gaps are found on a k-mesh, where any spin–orbit shift is r²SCAN's, and any shift to HSE06 is interpolated from a mesh that may be coarser. Energies and forces have no spin–orbit coupling or dipole correction. No other stacking, magnetic order or charge-density wave is sought.", "check_against_measurements": {"summary": "Against the shear modes of few-layer graphene, hBN and 18 stacks of chalcogenides, measured by Raman scattering or pump and probe, the mean shear stiffness was 38% off in a change between two of them, and it met the check's bar only without Bi₂Te₃ (Zhao et al., 2014), which had been set aside beforehand. It was too low in every case, and by 26 to 62% in the tellurides, among them MnBi₂Te₄ (Bartram et al., 2022), the only magnet or ternary, and one crystal's softer direction was threefold off (Froehlicher et al., 2017). Against breathing modes the normal stiffness was too low in 17 of 20 crystals, and most of its error is from Bi₂Te₃ and MnBi₂Te₄, whose measurements others contradict. The gap was 0.15 Å wider on average than 26 bulk crystals' (Crystallography Open Database), or 0.08 Å without the four whose outermost atoms are pnictogens. The work of separation missed its bar, and at 0.19 J/m² off in a change did no better than predicting none.", "properties": {"shear stiffness": {"bar": "met", "least_change_taken_as_resolved": "40%"}, "normal stiffness": {"bar": "missed, with an error in a change of 76% on all 20 crystals, against a bar of 28%, and 104% for predicting no change", "least_change_taken_as_resolved": "80%"}, "gap between the layers": {"bar": "missed, with an error in a change of 0.33 Å, against a bar of 0.15, and 0.64 for predicting no change", "least_change_taken_as_resolved": "0.35 Å"}}, "failed": {"work of separation": "an error in a change of 0.19 J/m², against a bar of 0.10 and 0.19 for predicting no change"}}, "start": "The layers began as they lie in a library's structure of the crystal, which a learned potential had relaxed. The library doesn't list that structure as measured. Their gap began at 3.45 Å. Once relaxed, they were pressed 1.2 Å closer and relaxed again, which led to the same energy, within 0.002 J/m².", "spins": "The calculation has no spin polarisation.", "k_mesh": [14, 8], "values": {"normal_stiffness_GPa_per_nm": 50.3, "breathing_mode_per_cm": 29.0, "breathing_mode_share_of_rigid_motion": 1.0, "shear_stiffness_GPa_per_nm": 14.5, "shear_modes_per_cm": [14.5, 16.4], "gap_between_outermost_nuclei_angstrom": 2.988, "nearest_atoms": "Se–Se", "nearest_distance_angstrom": 3.74, "work_of_separation_J_per_m2": 0.276, "rigid_pull_angstrom_and_J_per_m2": [[-0.3655, 0.049], [-0.1855, 0.0106], [-0.0055, 0.0], [0.1745, 0.0067], [0.3545, 0.0234], [0.5345, 0.045], [0.7145, 0.0685], [0.8945, 0.0916], [1.0745, 0.1134]], "one_layer_as_it_lies_in_the_joint": {"method": "HSE06 plus r²SCAN's spin–orbit shift", "band_gap_eV": 1.37}, "bilayer": {"method": "HSE06 plus r²SCAN's spin–orbit shift", "band_gap_eV": 1.31}}, "structure_before_relaxing": {"lattice_angstrom": [[3.8819, 0.0, 0.0], [0.0, 6.876, 0.0], [0.0, 0.0, 25.92]], "symbols": ["Zr", "Te", "Se", "Se", "Se", "Se", "Zr", "Te", "Se", "Se", "Se", "Se"], "positions_angstrom": [[1.941, 0.0, 9.634], [0.0, 3.438, 9.634], [0.0, 5.763, 8.084], [1.941, 2.201, 8.033], [0.0, 1.113, 11.185], [1.941, 4.675, 11.236], [1.941, 0.041, 16.286], [0.0, 3.479, 16.286], [0.0, 5.803, 14.735], [1.941, 2.242, 14.684], [0.0, 1.154, 17.836], [1.941, 4.716, 17.887]], "layer": [0, 0, 0, 0, 0, 0, 1, 1, 1, 1, 1, 1]}, "structure": {"lattice_angstrom": [[3.8571, 0.0, 0.0], [0.0, 6.8125, 0.0], [0.0, 0.0, 25.92]], "symbols": ["Zr", "Te", "Se", "Se", "Se", "Se", "Zr", "Te", "Se", "Se", "Se", "Se"], "positions_angstrom": [[1.929, 0.003, 9.896], [0.0, 3.418, 9.863], [0.0, 5.71, 8.333], [1.929, 2.177, 8.28], [0.0, 1.105, 11.437], [1.929, 4.62, 11.469], [1.929, 0.037, 16.029], [0.0, 3.434, 16.062], [0.0, 5.748, 14.488], [1.929, 2.233, 14.457], [0.0, 1.142, 17.592], [1.929, 4.676, 17.645]], "layer": [0, 0, 0, 0, 0, 0, 1, 1, 1, 1, 1, 1]}, "run_times": ["r²SCAN+rVV10 relaxation of the lattice in the DFT code, 2 runs (12 atoms): 176 to 306 s each on 16 vCPUs (AMD EPYC).", "r²SCAN+rVV10 relaxation (12 atoms): 11 s on 16 vCPUs (AMD EPYC).", "r²SCAN+rVV10 relaxation, 2 runs (6 atoms): 244 to 245 s each on 4 vCPUs (AMD EPYC).", "r²SCAN+rVV10 single points, 6 runs (12 atoms): 102 to 435 s each on 16 vCPUs (AMD EPYC, Intel Xeon).", "r²SCAN+rVV10 band edges, 4 runs (6 to 12 atoms): 11 to 40 s each on 16 vCPUs (AMD EPYC).", "r²SCAN spin–orbit band edges, 2 runs (6 to 12 atoms): 97 to 314 s each on 16 vCPUs (AMD EPYC).", "HSE06 band edges, 2 runs (6 to 12 atoms): 167 to 598 s each on 16 vCPUs (AMD EPYC)."]}